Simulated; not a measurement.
{"formula": "CsPbSeF", "space_group": "R-3m", "property": "electric field gradients and quadrupole couplings", "method": {"name": "r²SCAN+rVV10", "program": "dft", "known_error": "In our tests on 74 crystals, 83 quadrupole couplings of various elements lay typically 10% from the measured ones, and within 25% four times in five, though small ones can be far off."}, "notes": ["The gradients are for atoms at rest. Vzz is the tensor's principal value of largest size. A coupling is the size of eQVzz/h, for the isotope's tabulated quadrupole moment Q (Stone, IAEA, INDC(NDS)-0833, 2021).", "Spin–orbit coupling is left out, which can move the gradients at and beside Pb. In our tests it moved some heavy elements' by next to nothing, and Bi's in Bi₂Se₃ by over half.", "We haven't compared a gradient at Pb with measurement, so the known error doesn't cover it.", "The remaining notes are on the crystal's structure and ground state.", "Without spin–orbit coupling, the gap in r²SCAN+rVV10 of a compound of Pb, Bi or Po can be far wider than the real one, as it is in PbTe and Bi₂Te₃.", "With spin–orbit coupling a gap in r²SCAN+rVV10 is usually too narrow, so it needn't be nearer the real one than the gap without."], "values": {"sites": {"Cs": {"Vzz_1e21_V_per_m2": 3.64, "asymmetry": 0.0, "Vzz_axis": "along c (towards a neighbouring F)", "isotope": "133Cs", "quadrupole_coupling_size_MHz": 0.302, "highest_NQR_line_MHz": 0.065}, "Pb": {"Vzz_1e21_V_per_m2": 14.9, "asymmetry": 0.0}, "Se": {"Vzz_1e21_V_per_m2": -10.9, "asymmetry": 0.0}, "F": {"Vzz_1e21_V_per_m2": 3.04, "asymmetry": 0.0}}}, "structure": {"cell": {"a": 5.142, "c": 32.846}, "sites": [["Cs", "6c", 0, 0, 0.124], ["Pb", "6c", 0, 0, 0.2892], ["Se", "6c", 0, 0, 0.3829], ["F", "6c", 0, 0, 0.2128]], "relaxed_in": "r²SCAN+rVV10", "starting_structure": "a calculated one from the Alexandria database"}, "ground_state": {"method": "r²SCAN+rVV10", "program": "dft", "energy_above_hull_meV_per_atom": 90, "magnetic_order": "none"}, "run_times": {"this_property": ["r²SCAN+rVV10 single point with electric field gradients (8 atoms, 200 k-points): 9 s on 4 vCPUs (AMD EPYC)."]}}